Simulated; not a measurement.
{"formula": "SrAsO3", "space_group": "Cm", "property": "orbital make-up of the electronic states", "method": {"name": "r²SCAN, with Löwdin's projections of the states", "program": "our DFT code", "known_error": "In our tests on 61 crystals, our DFT code and VASP agreed within 0.05 eV on a centre and 1 point on a share nine times in ten, but another choice of orbitals often changes a share by 10 to 60% of itself, and typically moves a centre by 0.1 eV, or by 0.3 for an early metal's d and 0.7 for a metal's p."}, "notes": ["Our DFT code projects the states on free atoms' orbitals, made orthogonal by Löwdin's method, and our own script averages over energy, so counts and shares are approximate.", "A shell's centre is the mean energy of the middle 80% of its filled states, over all its element's atoms, and its marks are the means around their 10% and 90% points. Its count includes its share of the bonds, so a formally empty shell has one too.", "What a shell has below the lowest energy that is counted, as in the 2s bands of N, O and F, is left out, so its count can be short.", "Energies are from the valence-band top, and states are counted down to −12 eV, or −17 for As 4s. A shell may have gaps between its marks, so its centre is a mean and needn't be a level. Weight in a distant band can pull a mark far out, and the centre too.", "The shares of the highest filled and the lowest empty state are means over any states that are degenerate with them. Those within 0.3 eV can differ, since a flatter band nearby can outweigh that state.", "The rest of the states lies in shells that aren't named, such as most elements' outer s, or in no orbital, as between the atoms. Most metals' empty p shells aren't projected on, so their neighbours' counts and shares take in part of that weight.", "The empty d shell of Sr is projected on for the shares, and not for the counts.", "The d shell of Sr is wide enough to take in part of the neighbours' states, so its weight in the filled states can be too high.", "The remaining notes are on the crystal's structure and ground state.", "The gap in r²SCAN is typically 20 to 30% too narrow, by our tests."], "structure": {"cell": {"a": 8.341, "b": 10.577, "c": 4.368, "beta": 121.7}, "sites": [["Sr", "4b", 0, 0.2081, 0], ["As", "2a", 0.2561, 0, 0.6725], ["As", "2a", 0.6808, 0, 0.3189], ["O", "2a", 0.1246, 0, 0.2238], ["O", "2a", 0.494, 0, 0.8123], ["O", "4b", 0.2254, 0.1431, 0.8041], ["O", "4b", 0.2964, 0.3645, 0.3097]], "relaxed_in": "r²SCAN", "starting_structure": "a calculated one from the Alexandria database"}, "values": {"filled_shells": {"As 4s": {"electrons_per_atom": 0.9, "centre_eV": -7.86, "lower_mark_eV": -9.8, "upper_mark_eV": -0.4}, "As 4p": {"electrons_per_atom": 1.5, "centre_eV": -4.6, "lower_mark_eV": -6.3, "upper_mark_eV": -1.3}, "O 2p": {"electrons_per_atom": 5.1, "centre_eV": -3.07, "lower_mark_eV": -6.3, "upper_mark_eV": -1.5}}, "shares_within_0.3_eV_of_the_valence_band_top_percent": {"O 2p": 61, "As 4p": 17, "As 4s": 16, "Sr 4d": 3, "the rest": 3}, "shares_within_0.3_eV_of_the_conduction_band_bottom_percent": {"As 4p": 33, "O 2p": 23, "Sr 4d": 10, "As 4s": 7, "the rest": 27}, "shares_of_the_highest_filled_state_percent": {"O 2p": 63, "As 4s": 16, "As 4p": 16, "Sr 4d": 3, "the rest": 3}, "shares_of_the_lowest_empty_state_percent": {"As 4p": 34, "O 2p": 20, "Sr 4d": 10, "As 4s": 7, "the rest": 30}}, "ground_state": {"method": "r²SCAN", "program": "our DFT code", "energy_above_hull_meV_per_atom": 123, "magnetic_order": "none"}, "run_times": {"this_property": ["Our DFT code, r²SCAN single point with density of states, 2 runs (10 atoms, 175 k-points, 1,500-point k-mesh for the density of states): 55 to 57 s each on 16 vCPUs (Intel Xeon).", "Of these, the runs added for the analysis of the shells (methods run: r²SCAN) used 15 vCPU-minutes.", "Of these, the runs added for the analysis of the band edges (methods run: r²SCAN) used 15 vCPU-minutes.", "A calculation may also rest on runs that weren't added for it."]}}